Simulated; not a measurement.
{"formula": "MnH2Se2O8", "space_group": "P2_1/c", "property": "effective masses", "method": {"name": "r²SCAN+U without spin–orbit coupling or phonons, as the bare bands' conductivity masses, averaged over each edge's carriers at 300 K", "program": "The DFT code and BoltzTraP2 26.3.1"}, "notes": ["A carrier's mass is the harmonic mean over directions.", "The distance to the next band is the least at one k-point, among the states within 0.1 eV of the edge.", "The moments are held in their order, which a real crystal may have lost at 300 K. Another order, even of nearly the same energy, can halve or double a heavy mass.", "Values are capped at 50 mₑ. A heavier mass is only rough, and the interpolation's noise can make it far too light.", "These masses can depend strongly on the U, and with the same U two codes differed by a quarter in one of our tests. Real carriers in such a crystal may hop as small polarons, which are left out.", "The remaining notes are on the crystal's structure and ground state.", "In our tests on oxides of divalent Mn or Ni, the gap in r²SCAN with a U was mostly too narrow, by up to 1.8 eV.", "r²SCAN+U can choose the wrong magnetic order, or give one to a crystal that really has none."], "caution": "Some of these results are doubtful; see the notes after them.", "structure": {"cell": {"a": 6.894, "b": 10.453, "c": 9.908, "beta": 109.96}, "sites": [["Mn", "4e", 0.1342, 0.0278, 0.3031], ["H", "4e", 0.3, 0.037, 0.8989], ["H", "4e", 0.3104, 0.7124, 0.6938], ["Se", "4e", 0.1301, 0.1805, 0.9863], ["Se", "4e", 0.3411, 0.581, 0.1477], ["O", "4e", 0.0722, 0.6325, 0.6496], ["O", "4e", 0.0941, 0.1679, 0.1389], ["O", "4e", 0.1974, 0.6029, 0.9809], ["O", "4e", 0.1997, 0.5263, 0.2399], ["O", "4e", 0.2046, 0.177, 0.4608], ["O", "4e", 0.3267, 0.0757, 0.9963], ["O", "4e", 0.4311, 0.7294, 0.2158], ["O", "4e", 0.4518, 0.5029, 0.8226]], "relaxed_in": "r²SCAN+U (U = 1.7 eV on Mn)", "starting_structure": "a measured one from the Crystallography Open Database"}, "values": {"electron_mass_mₑ": 0.59, "electron_masses_by_direction_mₑ": {"at 24° from the normal to the bc plane": 0.55, "at 4° from [10−1]": 0.61, "along b": 0.62}, "electron_density_of_states_mass_mₑ": 0.58, "effective_density_of_conduction_states_at_300_K_per_cm3": 1.1e+19, "distance_to_the_next_conduction_band_of_its_spin_eV": 0.63, "hole_mass_mₑ": 25, "hole_masses_by_direction_mₑ": {"at 22° from the normal to the bc plane": 17, "along b": 18, "at 6° from [10−1]": "over 50"}, "hole_density_of_states_mass_mₑ": 11, "effective_density_of_valence_states_at_300_K_per_cm3": 8.8e+20, "distance_to_the_next_valence_band_of_its_spin_eV": 0.0}, "ground_state": {"method": "r²SCAN+U", "program": "dft", "energy_above_hull_meV_per_atom": 30, "magnetic_order": "antiferromagnetic"}, "notes_on_the_results": {"notes": ["Holes: 16.7 mₑ at 22° from the normal to the bc plane, 17.9 along b and 220 at 6° from [10−1], with a harmonic mean of 24.9. Their density-of-states mass, with all bands and valleys, is 10.7 mₑ. At the edge's own wavevector, the next band of its spin lies 0.07 eV lower. Among the states within 0.1 eV of the edge, that vertical distance falls to zero.", "The magnetic cell is twice as large as the crystal's primitive cell. That folds the bands, so the next band can be the same one, brought from another wavevector."], "on_the_method": {"known_error": "We have no test on magnets or on bands as narrow as its holes', whose masses depend strongly on the functional and the U, and whose real carriers often hop as small polarons."}}, "run_times": {"this_property": ["r²SCAN+U single point with band energies, 8 runs (104 atoms, 30 k-points, spin-polarised): from 2.0 min (bands at 20 k-points) to 10 min (bands at 160 k-points) on 16 vCPUs (AMD EPYC), summing to 58 min.", "BoltzTraP2, band interpolation and Boltzmann transport (104 atoms, 20 bands, 255 irreducible k-points): 10 s on 4 vCPUs (Intel Xeon).", "Together these used 15 vCPU-hours."]}}